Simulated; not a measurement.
{"material": "amorphous SiO₂/largely crystalline HfO₂ with an oxide layer of 50% Hg and 50% Mo", "family": "dipole layers between amorphous silica and largely crystalline hafnia", "design": {"dopant": "Mo", "codopant": "Hg", "share": 50}, "added_cations_1e14_per_cm2": {"Hg": 3.63, "Mo": 3.63}, "method": "Learned potentials made this structure. NEP89 quenched the two films, and PET-MAD relaxed them, and then, with every mass set to 25 u, melted the middle of the stack at 5000 K, held it at 3200 K for 4.5 ps, cooled it to 1400 K in 9 ps and then to 100 K, and relaxed it. r²SCAN at 500 eV (PAW, Γ point, dipole correction) then relaxed it for up to 12 steps, towards 0.12 eV/Å. Atoms tagged 0 stayed where the potentials put them, and those tagged 2 moved as one body. The undoped stacks' and crystalline oxides' values were calculated beforehand in the DFT code, with the same PAW files. A threshold shift is the vacuum step of a blank, which is the same stack with a layer of HfO₂, less this stack's.", "check_against_measurements": "This method missed its check: for six elements, differences between mean shifts were 0.32 V off, where 0.25 was allowed and predicting no change gives 0.44. That supports a large change's direction, and not its size. The other quantities are unchecked. No measured shift was compared for Hg. No measured shift was compared for Mo.", "limits": "There is no silicon channel, gate metal or fixed charge, and the layer was put at the interface by hand. The potentials have no explicit long-range electrostatics. PET-MAD's energies favour large dipoles more than r²SCAN's do, so it probably exaggerates differences between layers. The slab's free faces can set its gap. The melt's height is fixed by an assumed volume for each oxide, which the added thickness mostly repeats.", "note": "This is one small glass. Its step scatters from glass to glass by 0.6 to 1.2 V, depending on the layer, so only the mean of many is a prediction. A state's shares are as the DFT code divides it among the atoms, and another division would give other shares.", "zero_of_the_shifts": "The blank only adds HfO₂ to HfO₂, which should shift nothing, yet its vacuum step lies 0.26 ± 0.05 V from that of the stack with no layer, for an unknown cause. So the zero of these shifts is unsure by about that much, and those from the blank were mostly more negative than the measured ones.", "threshold_shift_of_all_cells_V": {"mean": -0.669, "standard_error": 0.073, "cells": 98, "mean_from_the_stack_with_no_layer": -0.416}, "r2SCAN": {"vacuum_step_hafnia_less_silica_eV": 0.534, "slab_gap_eV": 1.57, "highest_filled_state_shares": {"O": 0.95, "Si": 0.0, "Hf": 0.04, "Hg": 0.0, "Mo": 0.0}, "lowest_empty_state_shares": {"O": 0.4, "Si": 0.02, "Hf": 0.01, "Hg": 0.0, "Mo": 0.56}, "threshold_shift_V": -1.33, "largest_force_left_eV_per_angstrom": 0.104, "dopants": {"Hg": {"effective_coordination_number": 2.17, "oxygen_bond_angstrom": 2.035, "share_of_its_oxygens_on_Si": 0.14, "share_of_its_oxygens_on_Hf": 0.57}, "Mo": {"effective_coordination_number": 3.94, "oxygen_bond_angstrom": 1.783, "share_of_its_oxygens_on_Si": 0.18, "share_of_its_oxygens_on_Hf": 0.41}}, "Si_O_Si_bridges": 46, "oxygens_on_one_Si": 4, "O_O_bonds": 0}, "structure_from_the_learned_potentials": {"cell_angstrom": [10.5, 10.5, 30.0], "elements": "O Si O O Si O O O Si O O O Si Si O O Si O O Si Si Si O O O O O O O Si Si O O Si O Si Si O Si O O O O O O O Si O O Si O Si O Si O Si O O O Si O O O Si O O Si Si O O O O O O Hf O O Hf O Hf O Hf O O Hf O O O O O O Hf O O Hf Hf O O Hf O Hf O O O O O O Hf Hf Hf O Hf O Hf Hf O Hf O O O O Hf O O O Hf Hf O O Hf O O O Hf O O Hf O O O Hf O O O O O Hg Mo Mo O O O O O O O O Hg O Mo O O Hg Hg O Mo O O", "tags": "111010011110011110000000011011011100110100001000111110100110100100001011222122221211212122112121111122112111112221121122112212211222121112221221111111111111111111111111", "positions_angstrom": [[8.938, 8.507, 12.899], [9.812, 9.589, 12.018], [5.944, 6.114, 9.161], [5.727, 4.44, 7.361], [2.124, 8.361, 11.573], [9.86, 3.636, 5.961], [4.069, 10.345, 7.7], [7.445, 7.75, 10.358], [0.577, 1.752, 11.925], [6.751, 3.756, 9.635], [8.082, 6.219, 14.021], [3.89, 1.062, 5.358], [5.192, 7.603, 6.146], [6.033, 0.95, 10.921], [0.799, 5.081, 10.206], [3.206, 5.81, 9.245], [1.629, 6.197, 9.351], [2.062, 2.992, 5.71], [9.553, 6.292, 6.119], [6.739, 4.906, 8.519], [4.602, 10.347, 6.155], [10.162, 10.208, 6.587], [0.714, 2.523, 7.898], [4.682, 3.587, 5.273], [3.867, 2.398, 7.616], [5.82, 7.755, 12.529], [2.107, 1.349, 12.348], [0.279, 1.008, 5.79], [8.867, 2.218, 9.157], [8.447, 8.615, 9.423], [3.622, 2.554, 5.996], [1.697, 7.603, 10.215], [4.716, 1.224, 11.875], [6.042, 8.276, 11.026], [6.201, 0.14, 6.322], [4.479, 6.776, 8.989], [9.329, 6.98, 13.364], [0.554, 1.521, 10.332], [4.22, 1.172, 8.642], [3.113, 1.107, 9.829], [7.399, 4.626, 5.385], [4.439, 8.884, 5.448], [8.222, 4.952, 7.832], [5.248, 6.187, 5.351], [5.649, 1.253, 9.371], [1.017, 6.368, 7.827], [5.783, 4.693, 5.769], [9.318, 7.638, 8.455], [2.59, 7.345, 12.807], [10.313, 4.637, 11.433], [3.175, 9.585, 11.506], [3.249, 0.707, 11.388], [7.278, 7.314, 17.571], [8.778, 4.847, 6.286], [6.334, 9.889, 11.097], [7.301, 9.563, 6.825], [8.658, 9.953, 6.046], [0.415, 3.34, 12.254], [0.803, 9.005, 12.225], [10.303, 7.266, 7.211], [7.32, 1.853, 11.286], [10.142, 0.188, 8.141], [4.367, 7.405, 7.516], [7.972, 2.961, 10.279], [7.586, 9.566, 8.428], [0.325, 8.695, 6.557], [10.347, 1.604, 8.909], [0.586, 2.57, 6.282], [8.869, 4.099, 10.989], [6.732, 8.081, 6.422], [9.344, 9.496, 10.475], [4.703, 7.944, 10.117], [8.789, 9.435, 22.712], [5.289, 6.712, 22.912], [1.79, 8.186, 24.297], [5.151, 0.253, 15.145], [3.531, 1.79, 24.721], [0.036, 0.35, 23.191], [5.282, 4.183, 22.715], [0.036, 5.599, 23.198], [6.879, 7.998, 20.466], [5.291, 8.185, 24.302], [3.658, 5.408, 21.078], [10.19, 2.974, 20.22], [7.037, 0.348, 23.198], [3.538, 8.146, 20.882], [7.035, 1.788, 24.726], [3.336, 2.888, 20.66], [0.039, 9.481, 24.664], [1.787, 6.712, 22.909], [7.122, 10.009, 16.728], [8.789, 4.524, 20.554], [1.786, 1.462, 22.905], [10.322, 9.037, 16.972], [8.783, 2.935, 24.302], [3.487, 6.761, 19.432], [3.595, 0.186, 20.994], [10.057, 6.011, 12.27], [8.81, 1.33, 20.288], [0.278, 8.078, 20.775], [1.784, 2.934, 24.298], [7.042, 9.482, 24.674], [6.158, 4.287, 12.912], [8.776, 6.687, 19.905], [3.539, 7.042, 24.721], [1.978, 2.758, 18.406], [3.438, 0.261, 17.265], [5.182, 4.109, 20.562], [8.929, 10.361, 17.323], [1.648, 9.646, 17.425], [0.036, 1.787, 24.722], [3.537, 5.599, 23.196], [8.788, 6.712, 22.91], [1.791, 9.272, 20.613], [1.593, 4.06, 20.438], [8.786, 1.465, 22.909], [5.218, 9.64, 17.198], [8.66, 1.706, 18.194], [3.541, 9.484, 24.673], [0.04, 7.04, 24.726], [2.184, 2.929, 15.416], [8.916, 8.635, 20.775], [5.294, 9.433, 22.716], [5.287, 1.461, 22.912], [6.882, 5.313, 21.12], [8.79, 8.186, 24.299], [7.036, 5.597, 23.2], [8.831, 9.87, 19.208], [2.184, 8.209, 18.645], [3.536, 0.348, 23.195], [7.027, 4.23, 24.676], [1.793, 9.433, 22.712], [4.997, 8.245, 18.727], [5.283, 2.936, 24.301], [7.171, 0.084, 21.101], [10.336, 0.189, 21.139], [5.347, 9.388, 20.531], [8.778, 4.185, 22.718], [7.041, 7.038, 24.727], [1.784, 4.183, 22.715], [3.53, 1.37, 19.28], [0.029, 4.23, 24.672], [3.532, 4.233, 24.673], [7.488, 2.848, 20.576], [7.762, 4.879, 18.696], [9.974, 0.662, 12.497], [5.354, 6.273, 15.989], [7.23, 4.512, 14.205], [1.075, 2.689, 16.847], [2.075, 5.382, 19.091], [8.347, 3.237, 14.205], [0.374, 1.009, 16.715], [2.465, 6.206, 15.466], [10.382, 3.869, 16.802], [4.637, 8.109, 15.975], [5.291, 0.263, 19.025], [6.26, 4.463, 15.779], [5.463, 9.26, 13.819], [5.272, 5.678, 19.109], [1.83, 7.443, 14.526], [1.697, 0.212, 19.158], [4.928, 2.946, 18.802], [3.675, 1.597, 15.056], [6.773, 2.523, 18.072], [0.1, 5.288, 21.157], [7.064, 6.543, 19.081], [0.03, 7.15, 14.485], [2.077, 8.968, 15.333]]}, "structure_after_r2SCAN": {"cell_angstrom": [10.5, 10.5, 30.0], "elements": "O Si O O Si O O O Si O O O Si Si O O Si O O Si Si Si O O O O O O O Si Si O O Si O Si Si O Si O O O O O O O Si O O Si O Si O Si O Si O O O Si O O O Si O O Si Si O O O O O O Hf O O Hf O Hf O Hf O O Hf O O O O O O Hf O O Hf Hf O O Hf O Hf O O O O O O Hf Hf Hf O Hf O Hf Hf O Hf O O O O Hf O O O Hf Hf O O Hf O O O Hf O O Hf O O O Hf O O O O O Hg Mo Mo O O O O O O O O Hg O Mo O O Hg Hg O Mo O O", "tags": "111010011110011110000000011011011100110100001000111110100110100100001011222122221211212122112121111122112111112221121122112212211222121112221221111111111111111111111111", "positions_angstrom": [[9.029, 8.47, 12.913], [9.861, 9.564, 12.017], [5.956, 6.133, 9.125], [5.727, 4.44, 7.361], [2.188, 8.348, 11.556], [9.86, 3.636, 5.961], [4.069, 10.345, 7.7], [7.445, 7.738, 10.353], [0.597, 1.73, 11.93], [6.766, 3.778, 9.65], [8.208, 6.184, 14.036], [3.89, 1.062, 5.358], [5.192, 7.603, 6.146], [6.049, 0.954, 10.895], [0.827, 5.056, 10.181], [3.223, 5.783, 9.213], [1.65, 6.182, 9.343], [2.062, 2.992, 5.71], [9.553, 6.292, 6.119], [6.739, 4.906, 8.519], [4.602, 10.347, 6.155], [10.162, 10.208, 6.587], [0.714, 2.523, 7.898], [4.682, 3.587, 5.273], [3.867, 2.398, 7.616], [5.857, 7.813, 12.553], [2.123, 1.321, 12.333], [0.279, 1.008, 5.79], [8.866, 2.227, 9.129], [8.446, 8.613, 9.43], [3.622, 2.554, 5.996], [1.739, 7.587, 10.198], [4.74, 1.229, 11.849], [6.054, 8.281, 11.037], [6.201, 0.14, 6.322], [4.479, 6.776, 8.989], [9.451, 6.954, 13.391], [0.543, 1.506, 10.332], [4.22, 1.172, 8.642], [3.114, 1.116, 9.821], [7.399, 4.626, 5.385], [4.439, 8.884, 5.448], [8.222, 4.952, 7.832], [5.248, 6.187, 5.351], [5.655, 1.276, 9.347], [1.017, 6.368, 7.827], [5.783, 4.693, 5.769], [9.318, 7.638, 8.455], [2.673, 7.339, 12.77], [10.36, 4.619, 11.427], [3.224, 9.583, 11.464], [3.273, 0.702, 11.379], [7.319, 7.312, 17.539], [8.778, 4.847, 6.286], [6.345, 9.892, 11.024], [7.301, 9.563, 6.825], [8.658, 9.953, 6.046], [0.457, 3.323, 12.243], [0.864, 9.011, 12.171], [10.303, 7.266, 7.211], [7.344, 1.844, 11.26], [10.142, 0.188, 8.141], [4.367, 7.405, 7.516], [7.99, 2.967, 10.273], [7.586, 9.566, 8.428], [0.325, 8.695, 6.557], [10.347, 1.604, 8.909], [0.586, 2.57, 6.282], [8.914, 4.084, 10.977], [6.732, 8.081, 6.422], [9.351, 9.48, 10.482], [4.708, 7.912, 10.143], [8.912, 9.499, 22.688], [5.413, 6.776, 22.888], [1.913, 8.25, 24.274], [5.341, 0.378, 15.127], [3.654, 1.854, 24.697], [0.159, 0.414, 23.167], [5.406, 4.246, 22.691], [0.159, 5.662, 23.174], [6.931, 8.017, 20.385], [5.415, 8.249, 24.278], [3.748, 5.48, 21.044], [10.344, 3.034, 20.17], [7.16, 0.412, 23.175], [3.61, 8.219, 20.871], [7.158, 1.852, 24.702], [3.448, 2.951, 20.642], [0.163, 9.545, 24.641], [1.91, 6.775, 22.886], [7.247, 10.026, 16.707], [8.931, 4.557, 20.548], [1.909, 1.526, 22.882], [10.463, 9.137, 16.831], [8.907, 2.998, 24.278], [3.57, 6.865, 19.409], [3.713, 0.258, 20.959], [10.13, 5.996, 12.252], [8.982, 1.374, 20.25], [0.343, 8.163, 20.807], [1.907, 2.998, 24.275], [7.166, 9.545, 24.651], [6.3, 4.256, 12.882], [8.887, 6.731, 19.903], [3.662, 7.106, 24.697], [2.114, 2.833, 18.358], [3.545, 0.326, 17.178], [5.268, 4.209, 20.547], [9.05, 10.414, 17.285], [1.765, 9.724, 17.401], [0.159, 1.851, 24.698], [3.66, 5.663, 23.172], [8.912, 6.776, 22.887], [1.844, 9.356, 20.602], [1.716, 4.157, 20.42], [8.909, 1.529, 22.885], [5.332, 9.729, 17.188], [8.799, 1.754, 18.159], [3.665, 9.548, 24.649], [0.164, 7.103, 24.702], [2.322, 3.003, 15.361], [8.966, 8.672, 20.758], [5.418, 9.496, 22.692], [5.41, 1.525, 22.888], [6.998, 5.352, 21.071], [8.914, 8.249, 24.275], [7.16, 5.661, 23.176], [9.013, 9.894, 19.161], [2.215, 8.274, 18.626], [3.66, 0.412, 23.172], [7.15, 4.294, 24.652], [1.916, 9.497, 22.688], [4.982, 8.386, 18.674], [5.407, 3.0, 24.277], [7.322, 0.089, 21.048], [10.508, 0.275, 21.108], [5.44, 9.457, 20.5], [8.901, 4.248, 22.694], [7.164, 7.102, 24.703], [1.907, 4.247, 22.692], [3.638, 1.456, 19.278], [0.152, 4.294, 24.648], [3.656, 4.297, 24.649], [7.673, 2.874, 20.559], [7.916, 4.894, 18.664], [10.0, 0.636, 12.506], [5.508, 6.363, 15.948], [7.328, 4.493, 14.211], [1.215, 2.785, 16.805], [2.199, 5.452, 19.04], [8.416, 3.192, 14.253], [0.508, 1.119, 16.69], [2.664, 6.228, 15.466], [10.535, 3.978, 16.731], [4.786, 8.197, 15.916], [5.411, 0.362, 18.993], [6.316, 4.498, 15.744], [5.591, 9.346, 13.845], [5.376, 5.777, 19.085], [1.98, 7.435, 14.522], [1.816, 0.292, 19.111], [5.063, 3.036, 18.802], [3.842, 1.694, 15.088], [6.904, 2.549, 18.116], [0.232, 5.351, 21.126], [7.196, 6.524, 19.058], [0.177, 7.114, 14.471], [2.217, 8.973, 15.286]]}, "run_times": ["melt and quench of 2 cells with the learned potential PET-MAD, 64 runs (168 atoms): 3,523 to 6,731 s each on 4 vCPUs (AMD EPYC, Intel Xeon).", "r²SCAN relaxation, 121 runs (168 atoms): 166 to 1,417 s each on 16 vCPUs (AMD EPYC, Intel Xeon).", "HSE06 single point, 3 runs (168 atoms): 482 to 1,076 s each on 16 vCPUs (AMD EPYC, Intel Xeon)."]}